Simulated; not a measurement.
{"formula": "Na2NiH5", "space_group": "P4/mmm", "property": "relaxed structure and formation energy", "method": {"name": "r²SCAN", "program": "dft", "known_error": "On compounds other than oxides and halides in our tests, it missed measured formation enthalpies by 0.06 eV per atom and volumes by 1.6% on average. Its competing phases and elements may have used any of our builds. Put on one zero, their energies agreed within 0.13 meV per atom in nine of ten, but about one magnetic run in fifty ended in another state."}, "notes": ["A learned potential took the relaxation's first steps, and DFT finished it. No distortion of lower symmetry was looked for, except any that an order of spins or orbitals brings, so the crystal may be unstable against one.", "The hull is built from a list of measured and predicted phases of these elements, in the same method. Most of those were relaxed by a learned potential and then loosely by DFT, which in a few left the potential's cell as it was.", "In our tests the cohesive energies of 22 transition metals missed by 0.4 eV per atom on average, and a compound carries its elements' errors in proportion.", "The states at the Fermi level are averaged over about 0.1 eV.", "The formation energy leaves out zero-point energy, which matters with so much hydrogen.", "A label such as H1 counts that element's sites, in the structure's order.", "The formation energy is relative to bcc Na, ferromagnetic fcc Ni and H₂ molecules.", "Our list of phases has no other structure of this formula, so none was compared."], "structure": {"cell": {"a": 4.977, "c": 3.332}, "sites": [["Na", "2e", 0, 0.5, 0.5], ["Ni", "1a", 0, 0, 0], ["H", "1b", 0, 0, 0.5], ["H", "4j", 0.2159, 0.2159, 0]], "relaxed_in": "r²SCAN", "before_relaxation": {"source": "a calculated one, made by putting other elements into a structure from the Materials Project or the Crystallography Open Database and relaxing it with the learned potential PET-OMat", "space_group": "P4/mmm", "cell": {"a": 5.018, "c": 3.363}, "sites": [["Na", "2e", 0, 0.5, 0.5], ["Ni", "1a", 0, 0, 0], ["H", "1b", 0, 0, 0.5], ["H", "4j", 0.2161, 0.2161, 0]]}}, "values": {"formation_energy_eV_per_atom": -0.253, "energy_above_hull_meV_per_atom": 0, "cohesive_energy_eV_per_atom": 2.56, "band_gap_eV": 0.0, "states_at_fermi_level_per_eV_per_atom": 0.08, "unenhanced_sommerfeld_coefficient_mJ_per_K2_per_mol_of_atoms": 0.18, "density_g_per_cm3": 2.21, "volume_Å3_per_atom": 10.32, "magnetic_order": "none", "dimensions_of_bonding": 3, "is_polar": false, "nearest_neighbours_Å": {"Ni–H": 1.52, "Na–H": 2.44}, "neighbours": {"Na": "10 H (8 at 2.44 and 2 at 2.49 Å)", "Ni": "6 H (4 at 1.52 and 2 at 1.67 Å) [NiH₆ octahedron]", "H1": "2 Ni at 1.67 Å (180° apart) and 4 Na at 2.49 Å", "H2": "1 Ni at 1.52 Å and 4 Na at 2.44 Å"}, "shortest_distances_of_other_pairs_Å": {"Na–Ni": 2.99, "Na–Na": 3.33, "Ni–Ni": 3.33}, "lowest_mixture_of_other_formulas": [{"formula": "Na2NiH6", "space_group": "Fm-3m", "share_of_atoms": 0.562, "formation_energy_eV_per_atom": -0.247, "structure_is_by_analogy": true}, {"formula": "NaNiH3", "space_group": "Pm-3m", "share_of_atoms": 0.312, "formation_energy_eV_per_atom": -0.228, "structure_is_from": "our own calculations"}, {"formula": "NaH", "space_group": "Fm-3m", "share_of_atoms": 0.125, "formation_energy_eV_per_atom": -0.288, "structure_is_from": "the Materials Project"}], "energy_above_that_mixture_meV_per_atom": -6}, "notes_on_the_results": {"notes": ["Through its 10 H, Na shares faces with 6 Na and 4 Ni, and corners with 10 Na. Through its 6 H, Ni shares faces with 8 Na, and corners with 2 Ni (Ni–H–Ni 180°).", "The relaxed crystal is itself among the listed phases, one from Alexandria.", "No lower state came from starting with parallel or opposed spins. The relaxation ended with a net 0.06 μB in its cell of 8 atoms, which counts as only a trace, so the final run had no spin."]}, "run_times": {"relaxation_and_ground_state": ["The learned potential PET-OMat, first guess at the structure, which DFT may not use (8 atoms): 13 s on 4 vCPUs (Intel Xeon).", "r²SCAN single point, 10 runs: from 3 s (8 atoms, 175 k-points, spin-polarised) to 21 s (16 atoms, 192 k-points, spin-polarised, light settings) on 4 vCPUs, summing to 94 s.", "r²SCAN relaxation, 3 runs (8 atoms, 5 steps): from 8 s (980 k-points) to 13 s (448 k-points, spin-polarised) on 4 vCPUs (Intel Xeon 6975P-C), summing to 31 s.", "r²SCAN single point with band energies (8 atoms, 512 k-points, bands at 249 k-points): 8 s on 4 vCPUs (Intel Xeon 6975P-C).", "Together these used 9.7 vCPU-minutes."]}}